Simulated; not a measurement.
{"formula": "TaCoIrAl", "space_group": "F-43m", "property": "magnetic ground state among collinear orders", "method": {"name": "r²SCAN", "program": "dft", "known_error": "On insulators without a U in our tests, it told rightly whether a magnet has a net moment or is an antiferromagnet in 124 of 135, missed measured ordered moments by 0.4 μB on average, and gave an order to 9 of 22 that really have none. Its competing phases and elements may have used any of our builds. Put on one zero, their energies agreed within 0.13 meV per atom in nine of ten, but about one magnetic run in fifty ended in another state."}, "notes": ["The moments are spins alone, and a site's is that within a sphere whose radius is about 0.4 of its atom's shortest bond.", "The values with spin–orbit coupling rest on a further run, with no atom moved and the spins started along c. All the others leave it out."], "caution": "Some of these results are doubtful; see the notes after them.", "structure": {"cell": {"a": 6.119}, "sites": [["Ta", "4a", 0, 0, 0], ["Co", "4c", 0.25, 0.25, 0.25], ["Ir", "4d", 0.75, 0.75, 0.75], ["Al", "4b", 0.5, 0.5, 0.5]], "relaxed_in": "r²SCAN", "starting_structure": "a calculated one from the Open Quantum Materials Database"}, "values": {"magnetic_order": "ferromagnetic", "kind_of_order_is_decided_in_this_method": true, "net_moment_μB_per_formula_unit": 2.0, "magnetisation_T": 0.41, "site_moments_μB": {"Ta": 0.09, "Co": 1.71, "Ir": 0.23}, "with_spin_orbit": {"sizes_of_spin_moments_μB": {"Co": 1.71, "Ir": 0.22}, "net_spin_moment_μB_per_formula_unit": 1.99}, "without_it_on_the_same_k_points": {"sizes_of_spin_moments_μB": {"Co": 1.71, "Ir": 0.22}, "net_spin_moment_μB_per_formula_unit": 2.0}, "list_of_orders": [{"order": "parallel spins", "energy_meV_per_magnetic_atom": 0}, {"order": "spins opposed in 1/4 of the Co–Co pairs at 4.33 Å and half at 6.12 Å", "energy_meV_per_magnetic_atom": 12.5}, {"order": "spins opposed in half of the Co–Co pairs at 4.33 Å and all at 6.12 Å", "energy_meV_per_magnetic_atom": 17.6}, {"order": "spins opposed in 2/3 of the Co–Co pairs at 4.33 Å and 1/3 at 6.12 Å", "energy_meV_per_magnetic_atom": 34}]}, "ground_state": {"method": "r²SCAN", "program": "dft", "energy_above_hull_meV_per_atom": 0}, "notes_on_the_results": {"notes": ["By their coarse meshes of k-points, the list's energies can be several meV off.", "This is the lowest state found from six collinear starts. The list's distances and energies, per Co, are from rougher runs with fewer k-points, on the structure relaxed from parallel spins. With the two compared states relaxed and with the full k-points, the best other state of short period (spins opposed in half of the pairs at 4.33 Å and all at 6.12 Å) lies 17.6 meV per Co higher. An order that turns over less often, as with two layers up and two down, or unevenly, as with one spin in four, lies closer to parallel spins, at +12.2 meV per Co with the full k-points, but isn't counted as the best other state. The gap depends on the magnetic order: on the k-points of the final runs in r²SCAN, an order with opposed spins at +17.6 meV per Co has a gap of about 0.5 eV, where the given order has none. The list leaves out further states, from +43 up.", "Calculated moments can open a gap as narrow as this crystal's in one that is really a metal, as r²SCAN's do in TaSe₂, though a real gap may also be wider."]}}